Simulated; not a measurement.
{"formula": "Al2SbP", "space_group": "I-42d", "property": "Bader charges", "method": {"name": "r²SCAN+rVV10, with Bader's analysis of the density", "program": "our DFT code", "known_error": "In our tests on over 100 crystals, our DFT code's and VASP's mean charges of an element differed by 0.01 e in the median, and by about 0.3 e at most, in perchlorates, where our DFT code's match a calculation with all the electrons."}, "notes": ["A Bader charge is not an oxidation state: in a salt it's usually smaller, and in an alloy it also counts how the atoms share the space.", "Our own script averages the atoms' charges, and gives any maximum of the density on a bond between two like atoms of a non-metal or metalloid to those atoms.", "The values leave out spin–orbit coupling.", "The remaining notes are on the crystal's structure and ground state.", "The gap in r²SCAN+rVV10 is typically 20 to 30% too narrow, by our tests."], "values": {"mean_charges_e": {"Al": 2.02, "Sb": -1.84, "P": -2.19}, "mean_basin_volumes_Å3": {"Al": 7.9, "Sb": 45.1, "P": 36.6}}, "structure": {"cell": {"a": 5.814, "c": 11.541}, "sites": [["Al", "8d", 0.2879, 0.25, 0.125], ["Sb", "4a", 0, 0, 0], ["P", "4b", 0, 0, 0.5]], "relaxed_in": "r²SCAN+rVV10", "starting_structure": "a calculated one from the Alexandria database"}, "ground_state": {"method": "r²SCAN+rVV10", "program": "our DFT code", "energy_above_hull_meV_per_atom": 36, "magnetic_order": "none"}, "run_times": {"this_property": ["Our DFT code, r²SCAN+rVV10 single point with Bader charges (8 atoms, 200 k-points): 15 s on 4 vCPUs (AMD EPYC)."]}}